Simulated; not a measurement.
{"step": "acac* → CH3CCHC(CH3)O* + O*", "abbreviations": {"acac": "acetylacetonate, C5H7O2"}, "face": "RhAl(110)", "about": "Part of a network of reactions for the thermal atomic layer deposition of RhAl on itself. The slab was cut from the crystal at rev-vdW-DF2's lattice (a = 2.990 Å), and is 6.4 Å thick, with its lowest 50% of atoms held and Al and Rh outermost. In rev-vdW-DF2 it had the lowest surface energy of 8 endings of 5 low-index faces that aren't polar, each in its smallest cell, at chemical potentials midway between those of the film's equilibria with its two neighbouring solids. In rev-vdW-DF2's tests of this slab with Cl, CO and an adatom, a finer k-mesh than the energies' moved an energy of adsorption by up to 0.04 eV (2.3%), a wider cell (where the site was the same) by 0.009 eV (0.5%), and more held layers by 0.06 eV (3.7%), where the percentages are of those energies' mean size.", "method": "Plane-wave PAW DFT in our DFT code. rev-vdW-DF2 made the structures and vibrations, from starts that learned potentials proposed, and r²SCAN+rVV10, optB88-vdW and RPBE are single points on those structures. optB88-vdW is close kin to rev-vdW-DF2, so their agreement shows little, and RPBE has no dispersion, so it binds large fragments too weakly. A star marks what is adsorbed. Each fragment is alone in its cell on a clean face, where a film that grows is crowded and rough. Energies are electronic, with no zero-point energy unless they say so. The slab is Al32Rh32, with its lowest 32 atoms held, in a cell of 1.01 nm² by 25 Å, with a dipole correction. Its k-mesh is 2×2 shifted for structures and 3×3 for energies, which are extrapolated from a Gaussian smearing of 0.2 eV. Each energy had a search for lower electronic states. rev-vdW-DF2's also tested for a magnet, and the other methods have spin only where it found one. Wavenumbers are with the slab held still, so by the reduced mass the stretch of a bond to one of its atoms is too low, by up to about half where that atom is much the lighter. Reactants and products are each at their lowest found, and apart, from runs that aren't among those timed here. Atoms count as bonded within 1.22 times the sum of their covalent radii plus 0.1 Å, and hollows of different stacking aren't told apart.", "search": "The learned potential PET-MAD began 18 scans and 40 guesses with the bonds half made, and refined the lowest, which it also tried at 24 other places. Another learned potential climbed from 32 copies of the lowest tops. DFT tried 2 of the lowest paths, and a lower one may exist. Moves between sites and conformers are taken to be faster than the step. One calculator jumped between all these structures, which is the likely cause of any warning on its trajectory's energy.", "known_errors": ["Against 15 barriers of small molecules on Ru, Rh, Ir and NiAl, derived from measurements (three are those of functionals that match molecular beams, one of them RPBE), the mean absolute error was 0.41 eV (46% of the mean size) in rev-vdW-DF2, 0.50 (55%) in r²SCAN+rVV10, 0.35 (39%) in optB88-vdW and 0.16 (18%) in RPBE. On average rev-vdW-DF2 put the 7 from the gas 0.56 eV (77%) too low, the 5 splittings on the surface 0.29 eV (31%) too low and the 3 recombinations 0.28 eV (22%) too high. In rev-vdW-DF2, 29 differences between them of over 0.2 eV (0.87 on average) were 58% off, and 86% had the right sign. So rev-vdW-DF2 missed our pass mark (0.2 eV and 25%, with differences under 50% off and 85% right in sign). RPBE met it. Trends between faces are barely tested. No measured case had a halogen, a precursor or a large ligand, or was on Mo or a silicide.", "A random 162 steps were searched again on PET-MAD alone, about three times as hard and from another seed. In rev-vdW-DF2 its top was over 0.1 eV lower (about 14% of a typical barrier) in 24, and that much higher in 11. Only 10 of the lower ones were converged saddles that lead to the products, and those were at most 0.5 eV lower.", "As a test of the program alone, VASP made r²SCAN+rVV10 single points on the same structures for 1099 steps of smaller fragments without spin. Its barriers differed from our DFT code's by a mean 0.004 eV (0.6% of their mean size), and by at most 0.03."], "outcome": "The top is a saddle that was converged on DFT's forces, with a negative curvature along its mode. DFT relaxations from its two sides gave the structures before and after it. Those could stop at 0.05 eV/Å, so either may be a shelf and no true minimum.", "top_above_the_reactants_eV": {"rev-vdW-DF2": 0.39, "r²SCAN+rVV10": 0.42, "optB88-vdW": 0.31, "RPBE": 0.47, "range": "0.16 eV, 40% of their mean size (0.11 eV without RPBE)"}, "reaction_energy_eV": {"rev-vdW-DF2": -0.1, "r²SCAN+rVV10": -0.17, "optB88-vdW": -0.17, "RPBE": -0.15, "range": "0.07 eV, 47% of their mean size (0.07 eV without RPBE)", "signs": "agree"}, "rates": {"about": "By transition-state theory, at kT/h over the highest in free energy of the top and the two sides, with no tunnelling, diffusion or count of equivalent paths. Where two fragments meet, a constant is per site, and is to be multiplied by both coverages. The adsorbate's atoms vibrate harmonically on a rigid slab, with imaginary modes and those under 50 cm⁻¹ raised to that, which understates the entropy of what is loosely bound.", "°C": [200, 300, 400], "forward": {"rev-vdW-DF2_zero_point_change_to_the_top_eV": -0.06, "rev-vdW-DF2_prefactor_over_the_top_at_300_°C_per_s": "3.5e+12", "log10_rate_constant_per_s": {"rev-vdW-DF2": [9.0, 9.7, 10.1], "r²SCAN+rVV10": [8.7, 9.4, 9.9], "optB88-vdW": [9.9, 10.4, 10.7], "RPBE": [8.2, 9.0, 9.5], "range": [1.7, 1.4, 1.2], "range_without_RPBE": [1.2, 1.0, 0.8]}}, "backward": {"rev-vdW-DF2_zero_point_change_to_the_top_eV": -0.01, "rev-vdW-DF2_prefactor_over_the_top_at_300_°C_per_s": "7.1e+11", "log10_rate_constant_per_s": {"rev-vdW-DF2": [6.7, 7.6, 8.2], "r²SCAN+rVV10": [5.7, 6.7, 7.5], "optB88-vdW": [6.8, 7.7, 8.3], "RPBE": [5.3, 6.5, 7.3], "range": [1.5, 1.2, 1.0], "range_without_RPBE": [1.1, 1.0, 0.8]}}}, "in_rev-vdW-DF2": {"apart": {"acac*": "O to 1 Al; C to 1 Rh (×2); O to 1 Al and 1 Rh", "CH3CCHC(CH3)O*": "C to 1 Al and 2 Rh; C to 1 Rh; O to 1 Al", "O*": "O to 2 Al and 1 Rh"}, "along_the_path": {"before": {"eV_against_the_top_on_the_structures_mesh": -0.3, "parting_C5–O6_Å": 1.47, "bonded": "C to 1 Rh (×3); O to 2 Al; O to 1 Al"}, "top": {"eV_against_the_top_on_the_structures_mesh": 0.0, "parting_C5–O6_Å": 1.95, "bonded": "C to 1 Rh (×3); O to 2 Al; O to 1 Al"}, "after": {"eV_against_the_top_on_the_structures_mesh": -0.36, "parting_C5–O6_Å": 2.76, "bonded": "C to 1 Rh (×3); O to 2 Al and 1 Rh; O to 1 Al"}}, "at_the_top": {"bonds_to_the_slab_Å": {"C5–Rh(s)": [2.01], "O6–Al(s)": [1.85, 1.87], "C7–Rh(s)": [2.27], "C9–Rh(s)": [2.37], "O14–Al(s)": [1.82]}, "own_bonds_Å": {"C1–C5": 1.5, "C5–C7": 1.48, "C7–C9": 1.44, "C9–C10": 1.51, "C9–O14": 1.34}, "bader_charge_e": -2.08, "bader_charges_e": {"C1": 0.04, "C5": -0.02, "O6": -1.39, "C7": -0.16, "C9": 0.57, "C10": 0.04, "O14": -1.31}, "work_function_eV": {"clean": 5.05, "with_it": 4.42}, "d_band_centre_of_the_bonded_atoms_when_clean_eV": -1.61, "largest_move_of_a_slab_atom_Å": 0.38, "wavenumbers_cm-1": "349i 104 109 142 168 182 243 246 260 289 321 357 439 464 473 500 591 600 829 881 907 945 992 999 1062 1134 1164 1271 1330 1337 1355 1404 1409 1416 1431 2900 2923 2959 2978 2994 3009 3037", "structure_Å": "C1 0.00 0.00 2.92; H2 0.78 -0.68 3.33; H3 0.48 0.96 2.71; H4 -0.78 0.13 3.70; C5 -0.54 -0.66 1.70; O6 -1.88 0.63 1.15; C7 -1.38 -1.86 1.93; H8 -2.33 -1.70 2.46; C9 -0.77 -3.14 2.17; C10 -1.46 -4.10 3.11; H11 -1.10 -3.89 4.13; H12 -2.55 -4.00 3.08; H13 -1.18 -5.14 2.88; O14 0.55 -3.33 2.05; Rh(s) 0.25 -0.77 -0.15; Al(s) -0.81 1.69 0.05; Al(s) -2.58 -0.58 -0.05; Rh(s) -1.64 -2.98 -0.03; Al(s) 1.13 -3.13 0.34"}}, "run_times": ["a search for a fragment's poses with the learned potential PET-MAD (78 atoms): 558 s on 16 vCPUs (Intel Xeon).", "a search for a step's saddles with the learned potential PET-MAD (78 atoms): 355 s on 16 vCPUs (Intel Xeon).", "rev-vdW-DF2 search for a saddle and its ends in our DFT code, with the learned potential PET-MAD choosing the steps (78 atoms): 663 s on 16 vCPUs (Intel Xeon).", "rev-vdW-DF2 relaxation of a slab in our DFT code (64 atoms): 21 s on 16 vCPUs (AMD EPYC).", "rev-vdW-DF2 single point on a slab in our DFT code, with a search for lower electronic states, 3 runs (64 to 78 atoms): 12 to 751 s each on 16 vCPUs (AMD EPYC, Intel Xeon).", "r²SCAN+rVV10 single point on a slab in our DFT code, with a search for lower electronic states, 2 runs (64 to 78 atoms): 72 to 93 s each on 16 vCPUs (AMD EPYC).", "optB88-vdW single point on a slab in our DFT code, with a search for lower electronic states, 2 runs (64 to 78 atoms): 21 to 69 s each on 16 vCPUs (AMD EPYC, Intel Xeon).", "RPBE single point on a slab in our DFT code, with a search for lower electronic states, 2 runs (64 to 78 atoms): 18 to 28 s each on 16 vCPUs (AMD EPYC).", "searches for saddles and their ends with a learned potential, and not DFT (78 atoms): 18 s on one shared H100.", "rev-vdW-DF2 force constants of an adsorbate by finite differences in our DFT code, 3 runs (78 atoms): 293 to 942 s each on 16 vCPUs (AMD EPYC, Intel Xeon)."]}